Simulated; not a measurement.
{"material": "amorphous Zr₀.₉P₀.₁O₂.₀₅ on Ge", "family": "amorphous insulators on silicon, germanium and other cubic channels", "design": {"channel": "Ge", "host": "Zr", "guest": "P", "share": 0.1, "nitrogen": 0}, "what": "one cell of amorphous Zr₀.₉P₀.₁O₂.₀₅", "formula": "Zr31O72P4", "method": "Quenched from the melt with the learned potential PET-MAD, which also gave the vibrations, and relaxed with its cell in r²SCAN (our DFT code). The gap with vibrations is from one snapshot, so its difference from the gap at rest is noisy. A gap is at Γ. It passes over one filled level for every 20 anions, and up to as many empty ones that are spread over fewer than ten atoms. The optical permittivity is from r²SCAN in VASP.", "check_against_measurements": {"summary": "This method failed its check, against internal photoemission from one group on 12 channels and photoemission from seven groups on silicon. Between channels, a change in the insulator's conduction edge over the channel's valence edge was 0.68 eV off (root mean square), where 0.5 was allowed and predicting no change gives 0.70. A change of insulator was 0.69 eV off for electrons, against 0.64, and 0.87 for holes, against 0.92. Without silica, both were about twice as far off as predicting no change. Against internal photoemission, the conduction edges of insulators other than silica lay 0.5 eV too low on silicon, on average, and 0.5 eV too high on germanium. Barriers for holes were 0.7 eV too high on average, and Al₂O₃'s and HfO₂'s on silicon 0.9 to 2.3 eV too high. Nine of the alloy channels weren't compared, SiGe among them. The channel's gap, which the barrier for electrons subtracts, is unchecked, as are the density, the permittivity and the bonds.", "properties": {}}, "caveats": ["By our own rule, a cell is partly crystallised if its cations' strongest Bragg peak is over half a perfect crystal's. Glassy ones have 0.15 to 0.4 of it, and some lie between.", "The hybrid's gaps of these glasses can miss those of real films by about 2 eV either way. Silica's is 9.9 eV against a measured 8.9 (Afanas'ev and Stesmans, 2000)."], "quench_ps": 14.7, "partly_crystallised": false, "density_g_cm3": 4.7, "optical_permittivity_zz": 4.069, "gap_ev": {"r2scan": 4.513, "hse06": 5.616, "dielectric_dependent_pbe0": 6.344, "dielectric_dependent_pbe0_with_vibrations": 5.925}, "cations": {"P": {"anions_around": 4.0, "median_bond_angstrom": 1.537}, "Zr": {"anions_around": 6.355, "median_bond_angstrom": 2.128}}, "largest_force_left_ev_angstrom": 0.052, "structure_from_learned_potential": {"lattice_angstrom": [[11.338, 0.0, 0.0], [0.0, 11.338, 0.0], [0.0, 0.0, 11.338]], "sites_fractional": [["Zr", 0.7005, 0.4828, 0.7582], ["Zr", 0.9127, 0.5481, 0.0208], ["P", 0.8897, 0.7064, 0.8005], ["O", 0.6741, 0.8301, 0.6963], ["O", 0.5016, 0.7603, 0.5367], ["Zr", 0.3932, 0.3633, 0.8865], ["O", 0.344, 0.0504, 0.8469], ["Zr", 0.2191, 0.4523, 0.2925], ["O", 0.3507, 0.7144, 0.1429], ["O", 0.7326, 0.3089, 0.7877], ["O", 0.1993, 0.2949, 0.6106], ["O", 0.1698, 0.6249, 0.2531], ["O", 0.3205, 0.5769, 0.7204], ["O", 0.9378, 0.8179, 0.7459], ["O", 0.0975, 0.5412, 0.6847], ["O", 0.5936, 0.6308, 0.7463], ["O", 0.3397, 0.1364, 0.1879], ["O", 0.1309, 0.0919, 0.6041], ["O", 0.7743, 0.7798, 0.4998], ["Zr", 0.448, 0.9398, 0.459], ["O", 0.5495, 0.1852, 0.9303], ["Zr", 0.134, 0.3113, 0.0016], ["O", 0.4964, 0.157, 0.3444], ["O", 0.6216, 0.9839, 0.4565], ["O", 0.2021, 0.8194, 0.7049], ["Zr", 0.8297, 0.807, 0.0889], ["Zr", 0.2218, 0.4736, 0.5979], ["Zr", 0.4137, 0.0939, 0.0258], ["O", 0.131, 0.4219, 0.4441], ["P", 0.3626, 0.1683, 0.3163], ["Zr", 0.5011, 0.8329, 0.1284], ["O", 0.522, 0.6886, 0.9986], ["O", 0.2934, 0.231, 0.9756], ["O", 0.8667, 0.9669, 0.0326], ["O", 0.3223, 0.5117, 0.9731], ["O", 0.3134, 0.0631, 0.3928], ["Zr", 0.2569, 0.8866, 0.8715], ["O", 0.2945, 0.6054, 0.4871], ["O", 0.8075, 0.0818, 0.2291], ["Zr", 0.817, 0.1816, 0.7038], ["Zr", 0.505, 0.0938, 0.7486], ["O", 0.9141, 0.2896, 0.5864], ["O", 0.1223, 0.0038, 0.813], ["O", 0.7059, 0.4905, 0.5745], ["Zr", 0.6965, 0.0483, 0.9923], ["Zr", 0.1434, 0.9689, 0.3767], ["O", 0.3804, 0.5268, 0.264], ["Zr", 0.6724, 0.1357, 0.3636], ["O", 0.0551, 0.8774, 0.4902], ["O", 0.4153, 0.8058, 0.7903], ["Zr", 0.8902, 0.2574, 0.196], ["O", 0.2073, 0.8527, 0.2575], ["O", 0.6712, 0.0831, 0.6757], ["O", 0.9865, 0.7125, 0.0846], ["O", 0.5592, 0.032, 0.1181], ["Zr", 0.6615, 0.6823, 0.5797], ["Zr", 0.5813, 0.7829, 0.8522], ["O", 0.587, 0.6698, 0.2287], ["O", 0.6332, 0.4811, 0.1374], ["O", 0.3151, 0.2867, 0.3521], ["O", 0.8452, 0.1001, 0.864], ["O", 0.9366, 0.3231, 0.3595], ["O", 0.7069, 0.2294, 0.5053], ["Zr", 0.1592, 0.7648, 0.108], ["O", 0.3773, 0.916, 0.0253], ["Zr", 0.2137, 0.1782, 0.7492], ["Zr", 0.1739, 0.5643, 0.8482], ["O", 0.294, 0.8383, 0.4736], ["O", 0.8046, 0.7338, 0.906], ["O", 0.6645, 0.8542, 0.0352], ["O", 0.0813, 0.1341, 0.3667], ["O", 0.773, 0.486, 0.9287], ["Zr", 0.0042, 0.0566, 0.9484], ["O", 0.2102, 0.7204, 0.9384], ["Zr", 0.0561, 0.9316, 0.6524], ["P", 0.6851, 0.5771, 0.2205], ["O", 0.8241, 0.6283, 0.7118], ["Zr", 0.3439, 0.7323, 0.6306], ["O", 0.5555, 0.4281, 0.85], ["Zr", 0.315, 0.7126, 0.3298], ["O", 0.7477, 0.218, 0.0579], ["O", 0.3966, 0.2428, 0.7419], ["O", 0.4517, 0.8495, 0.2988], ["O", 0.073, 0.4777, 0.9773], ["Zr", 0.7874, 0.3748, 0.4454], ["O", 0.5842, 0.9729, 0.8679], ["O", 0.7872, 0.8655, 0.256], ["Zr", 0.0651, 0.2522, 0.4913], ["O", 0.7267, 0.5289, 0.3384], ["O", 0.1279, 0.9229, 0.0183], ["O", 0.7903, 0.6313, 0.1506], ["O", 0.0697, 0.2096, 0.8585], ["O", 0.428, 0.0088, 0.6195], ["O", 0.8966, 0.4101, 0.1228], ["O", 0.4778, 0.3679, 0.0524], ["P", 0.8627, 0.9713, 0.294], ["O", 0.7277, 0.2909, 0.2911], ["O", 0.0156, 0.1822, 0.0773], ["Zr", 0.6501, 0.3501, 0.9934], ["O", 0.1541, 0.3565, 0.1703], ["O", 0.8977, 0.0244, 0.6409], ["O", 0.987, 0.6329, 0.8596], ["Zr", 0.4462, 0.5524, 0.0974], ["O", 0.8395, 0.0138, 0.42], ["O", 0.9891, 0.9463, 0.2603], ["Zr", 0.7537, 0.9368, 0.5776], ["O", 0.2192, 0.3798, 0.8243]]}, "structure_after_r2scan": {"lattice_angstrom": [[11.146, 0.236, -0.019], [0.236, 11.374, 0.083], [-0.019, 0.083, 11.443]], "sites_fractional": [["Zr", 0.7086, 0.4837, 0.7613], ["Zr", 0.9166, 0.5453, 0.0252], ["P", 0.8923, 0.7102, 0.7982], ["O", 0.6704, 0.8341, 0.6908], ["O", 0.5051, 0.7577, 0.5343], ["Zr", 0.41, 0.3445, 0.8923], ["O", 0.3269, 0.0496, 0.849], ["Zr", 0.2052, 0.4513, 0.286], ["O", 0.3495, 0.7079, 0.1478], ["O", 0.7745, 0.32, 0.8008], ["O", 0.2041, 0.2995, 0.6087], ["O", 0.1637, 0.6279, 0.2558], ["O", 0.3243, 0.5764, 0.7229], ["O", 0.9446, 0.8138, 0.7359], ["O", 0.1014, 0.5369, 0.6895], ["O", 0.5945, 0.6319, 0.7466], ["O", 0.3257, 0.1169, 0.1908], ["O", 0.1254, 0.1015, 0.6024], ["O", 0.7747, 0.788, 0.4959], ["Zr", 0.4501, 0.9291, 0.4617], ["O", 0.5229, 0.1667, 0.9227], ["Zr", 0.1319, 0.3043, 0.002], ["O", 0.4956, 0.1793, 0.3198], ["O", 0.6119, 0.004, 0.456], ["O", 0.2003, 0.8187, 0.7022], ["Zr", 0.8294, 0.8079, 0.0911], ["Zr", 0.2305, 0.4771, 0.5989], ["Zr", 0.401, 0.0815, 0.0262], ["O", 0.1425, 0.4343, 0.4459], ["P", 0.3589, 0.1662, 0.3091], ["Zr", 0.4977, 0.8252, 0.131], ["O", 0.5209, 0.681, 0.0004], ["O", 0.2986, 0.2375, 0.9992], ["O", 0.8617, 0.9664, 0.034], ["O", 0.3299, 0.4998, 0.9723], ["O", 0.3219, 0.0669, 0.398], ["Zr", 0.2518, 0.881, 0.869], ["O", 0.3027, 0.6109, 0.4926], ["O", 0.8229, 0.0985, 0.2266], ["Zr", 0.8142, 0.1821, 0.7038], ["Zr", 0.4963, 0.0799, 0.7482], ["O", 0.9159, 0.2853, 0.5802], ["O", 0.1102, 0.0008, 0.8095], ["O", 0.7128, 0.4941, 0.5794], ["Zr", 0.6872, 0.044, 0.9883], ["Zr", 0.146, 0.9746, 0.37], ["O", 0.3718, 0.5103, 0.2572], ["Zr", 0.6738, 0.1513, 0.3579], ["O", 0.0561, 0.8936, 0.4852], ["O", 0.4137, 0.8023, 0.7931], ["Zr", 0.9315, 0.2632, 0.2167], ["O", 0.2057, 0.8529, 0.2559], ["O", 0.6624, 0.0964, 0.6777], ["O", 0.9882, 0.7077, 0.0836], ["O", 0.5505, 0.0188, 0.1138], ["Zr", 0.6722, 0.6855, 0.5816], ["Zr", 0.5852, 0.7754, 0.8567], ["O", 0.5884, 0.6756, 0.2353], ["O", 0.6379, 0.4856, 0.1511], ["O", 0.2923, 0.2798, 0.3393], ["O", 0.8428, 0.0915, 0.8572], ["O", 0.9525, 0.355, 0.3678], ["O", 0.6993, 0.2397, 0.5011], ["Zr", 0.1615, 0.7623, 0.1079], ["O", 0.3689, 0.904, 0.0225], ["Zr", 0.2103, 0.1821, 0.7464], ["Zr", 0.1805, 0.5589, 0.8501], ["O", 0.2896, 0.8387, 0.4713], ["O", 0.8041, 0.7502, 0.8971], ["O", 0.6611, 0.8412, 0.0383], ["O", 0.066, 0.1451, 0.3547], ["O", 0.7723, 0.5134, 0.9292], ["Zr", 0.9995, 0.0545, 0.9492], ["O", 0.2108, 0.7148, 0.9386], ["Zr", 0.0541, 0.9365, 0.6491], ["P", 0.6891, 0.5813, 0.2292], ["O", 0.8274, 0.6325, 0.7114], ["Zr", 0.347, 0.7329, 0.6339], ["O", 0.5708, 0.4127, 0.8494], ["Zr", 0.3121, 0.7115, 0.3339], ["O", 0.7258, 0.2032, 0.0442], ["O", 0.3946, 0.235, 0.7399], ["O", 0.4474, 0.8464, 0.3004], ["O", 0.0793, 0.4758, 0.982], ["Zr", 0.7918, 0.3806, 0.451], ["O", 0.5836, 0.9613, 0.8652], ["O", 0.7828, 0.8828, 0.2493], ["Zr", 0.0718, 0.2594, 0.4893], ["O", 0.729, 0.536, 0.3489], ["O", 0.1216, 0.9177, 0.0154], ["O", 0.7979, 0.6292, 0.1607], ["O", 0.0697, 0.2106, 0.8623], ["O", 0.4198, 0.9894, 0.6237], ["O", 0.872, 0.3884, 0.0976], ["O", 0.5019, 0.3663, 0.0522], ["P", 0.8633, 0.9809, 0.2898], ["O", 0.753, 0.2972, 0.2937], ["O", 0.0234, 0.1737, 0.0779], ["Zr", 0.6802, 0.3642, 0.0075], ["O", 0.106, 0.3561, 0.1789], ["O", 0.8898, 0.0254, 0.635], ["O", 0.9875, 0.6326, 0.8637], ["Zr", 0.4473, 0.5439, 0.0969], ["O", 0.8314, 0.0188, 0.4145], ["O", 0.9915, 0.9439, 0.2618], ["Zr", 0.7456, 0.9426, 0.5734], ["O", 0.2262, 0.3705, 0.8292]]}, "run_times": ["r²SCAN and HSE06 on the channel's crystal in our DFT code (8 atoms): 44 s on 16 vCPUs (Intel Xeon).", "melt, quench and vibrations of the glass with PET-MAD, 6 runs (107 atoms): 3,050 to 3,135 s each on 4 vCPUs (AMD EPYC).", "r²SCAN relaxation of the glass in our DFT code, 6 runs (107 atoms): 244 to 1,217 s each on 16 vCPUs (AMD EPYC, Intel Xeon).", "levels of the glass in our DFT code, once with HSE06 and twice with dielectric-dependent PBE0, 6 runs (107 atoms): 232 to 484 s each on 16 vCPUs (AMD EPYC, Intel Xeon).", "melt and quench of the insulator on the channel with PET-MAD, 10 runs (226 atoms): 833 to 1,445 s each on 16 vCPUs (AMD EPYC).", "r²SCAN relaxation of the stack in our DFT code, 10 runs (226 atoms): 252 to 714 s each on 16 vCPUs (AMD EPYC, Intel Xeon)."]}